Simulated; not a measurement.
{"formula": "SrCaMnS3", "space_group": "Cmcm", "property": "relaxed structure and formation energy", "method": {"name": "r²SCAN", "program": "dft", "known_error": "On compounds other than oxides and halides in our tests, it missed measured formation enthalpies by 0.06 eV per atom and volumes by 1.6% on average. Its competing phases and elements may have used any of our builds. Put on one zero, their energies agreed within 0.13 meV per atom in nine of ten, but about one magnetic run in fifty ended in another state."}, "notes": ["A learned potential took the relaxation's first steps, and DFT finished it. No distortion of lower symmetry was looked for, except any that an order of spins or orbitals brings, so the crystal may be unstable against one.", "The hull is built from a list of measured and predicted phases of these elements, in the same method. Most of those were relaxed by a learned potential and then loosely by DFT, which in a few left the potential's cell as it was.", "In our tests the cohesive energies of 22 transition metals missed by 0.4 eV per atom on average, and a compound carries its elements' errors in proportion.", "A label such as S1 counts that element's sites, in the structure's order.", "Our list of phases has no other structure of this formula, so none was compared.", "Its gap is called direct or indirect in the zone of the magnetic cell, which is twice as large as the crystal's primitive cell and folds its bands.", "r²SCAN can choose the wrong magnetic order, or give one to a crystal that really has none."], "caution": "Some of these results are doubtful; see the notes after them.", "values": {"formation_energy_eV_per_atom": -1.947, "energy_above_hull_meV_per_atom": 68, "cohesive_energy_eV_per_atom": 4.61, "band_gap_eV": 1.98, "gap_is_direct": true, "least_direct_gap_eV": 1.98, "density_g_per_cm3": 3.24, "volume_Å3_per_atom": 23.81, "magnetic_order": "antiferromagnetic", "kind_of_order_is_decided_in_this_method": true, "net_moment_μB_per_formula_unit": 0.0, "dimensions_of_bonding": 3, "is_polar": false, "nearest_neighbours_Å": {"Mn–S": 2.35, "Ca–S": 2.82, "Sr–S": 3.07}, "neighbours": {"Sr": "8 S (2 at 3.07, 4 at 3.08 and 2 at 3.89 Å) and 3 Mn (2 at 3.55 and 1 at 3.68 Å) [1 more S at 4.28 Å]", "Ca": "6 S (4 at 2.82 and 2 at 2.89 Å) [CaS₆ octahedron, angles 87 to 93°]", "Mn": "4 S (2 at 2.35 and 2 at 2.42 Å) [MnS₄ tetrahedron, angles 102 to 112°]", "S1": "2 Mn at 2.42 Å (112° apart), 2 Ca at 2.89 Å and 2 Sr at 3.07 Å", "S2": "1 Mn at 2.35 Å, 2 Ca at 2.82 Å and 3 Sr (2 at 3.08 and 1 at 3.89 Å)"}, "shortest_distances_of_other_pairs_Å": {"Ca–Mn": 3.37}, "lowest_mixture_of_other_formulas": [{"formula": "CaS", "space_group": "Fm-3m", "share_of_atoms": 0.333, "formation_energy_eV_per_atom": -2.461, "structure_is_from": "the Materials Project"}, {"formula": "MnS", "space_group": "F-43m", "share_of_atoms": 0.333, "formation_energy_eV_per_atom": -1.12, "structure_is_from": "the Materials Project"}, {"formula": "SrS", "space_group": "Fm-3m", "share_of_atoms": 0.333, "formation_energy_eV_per_atom": -2.464, "structure_is_from": "the Materials Project"}], "energy_above_that_mixture_meV_per_atom": 68}, "structure": {"cell": {"a": 4.019, "b": 13.203, "c": 10.769}, "sites": [["Sr", "4c", 0, 0.245, 0.25], ["Ca", "4a", 0, 0, 0], ["Mn", "4c", 0, 0.5234, 0.25], ["S", "4c", 0, 0.9209, 0.25], ["S", "8f", 0, 0.3647, 0.58]], "relaxed_in": "r²SCAN", "before_relaxation": {"source": "a calculated one from the Open Quantum Materials Database", "space_group": "Cmcm", "cell": {"a": 4.03, "b": 13.198, "c": 10.732}, "sites": [["Sr", "4c", 0, 0.2492, 0.25], ["Ca", "4a", 0, 0, 0], ["Mn", "4c", 0, 0.5295, 0.25], ["S", "4c", 0, 0.9241, 0.25], ["S", "8f", 0, 0.3622, 0.5788]]}}, "notes_on_the_results": {"notes": ["Through its 8 S, Sr shares faces with 2 Sr, edges with 4 Sr, 6 Ca and 3 Mn, and corners with 4 Ca and 4 Mn. Through its 6 S, Ca shares edges with 6 Sr, 2 Ca and 4 Mn, and corners with 4 Sr and 2 Ca (Ca–S–Ca 138°). Through its 4 S, Mn shares edges with 3 Sr and 4 Ca, and corners with 4 Sr and 2 Mn (Mn–S–Mn 112°).", "The formation energy is relative to fcc Sr (ferromagnetic in r²SCAN, unlike the real metal; the moments lower that metal by about 8 meV per Sr atom), fcc Ca, antiferromagnetic δ-Mn (lower in r²SCAN than its usual form) and orthorhombic S₈.", "The MnS in the mixture lies 45 meV per atom below its usual form, which is in space group Fm-3m (COD 9008675).", "Without a U, the gap in r²SCAN of a compound with moments on an open d shell can be several times too narrow."]}, "run_times": {"relaxation_and_ground_state": ["The learned potential PET-OMat, first guess at the structure, which DFT may not use (12 atoms): 7 s on 4 vCPUs (AMD EPYC).", "r²SCAN single point, 12 runs (spin-polarised): from 18 s (12 atoms, 24 k-points, light settings) to 38 s (24 atoms, 15 k-points, light settings) on 4 vCPUs (Intel Xeon), summing to 5.4 min.", "r²SCAN single point, 3 runs (spin-polarised): from 10 s (24 atoms, 24 k-points, light settings) to 36 s (24 atoms, 72 k-points) on 16 vCPUs (Intel Xeon), summing to 64 s.", "r²SCAN relaxation, 2 runs (spin-polarised, 5 steps): 16 s (12 atoms, 48 k-points) and 21 s (24 atoms, 20 k-points) on 16 vCPUs (Intel Xeon).", "r²SCAN single point with band energies, 2 runs (24 atoms, 72 k-points, spin-polarised): 47 s (bands at 37 k-points) and 81 s (bands at 76 k-points) on 16 vCPUs (Intel Xeon).", "Together these used 83 vCPU-minutes."]}}